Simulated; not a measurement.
{"formula": "Fe5Zn3", "space_group": "Pmm2", "property": "relaxed structure and formation energy", "method": {"name": "r²SCAN", "program": "dft", "known_error": "On magnetic metals in our tests, it missed measured formation enthalpies by 0.08 eV per atom and volumes by 2% on average. Its competing phases and elements may have used any of our builds. Put on one zero, their energies agreed within 0.13 meV per atom in nine of ten, but about one magnetic run in fifty ended in another state."}, "notes": ["A learned potential took the relaxation's first steps, and DFT finished it. No distortion of lower symmetry was looked for, except any that an order of spins or orbitals brings, so the crystal may be unstable against one.", "The hull is built from a list of measured and predicted phases of these elements, in the same method. Most of those were relaxed by a learned potential and then loosely by DFT, which in a few left the potential's cell as it was.", "In our tests the cohesive energies of 22 transition metals missed by 0.4 eV per atom on average, and a compound carries its elements' errors in proportion.", "The states at the Fermi level are averaged over about 0.1 eV.", "A label such as Fe1 counts that element's sites, in the structure's order.", "The formation energy is relative to ferromagnetic bcc Fe and hcp Zn.", "r²SCAN puts the magnetic metals Cr, Fe and Co too low in energy beside many of their compounds, so one that has been made can seem unstable, most of all where that element is among its competing phases. In our tests, the formation energies of CoSb, Co₂P, Zr₂Co, HfCo₂, FeGe, FeSi and Cr₃Si lay about 0.1 to 0.2 eV per atom above measured ones, but those of Pt's alloys with Cr or Fe (CrPt₃, FePt, FePt₃ and Fe₃Pt) lay about as far below.", "r²SCAN can give a metal moments that are too large, or that the real one lacks, and can choose the wrong order."], "caution": "Some of these results are doubtful; see the notes after them.", "values": {"formation_energy_eV_per_atom": 0.029, "energy_above_hull_meV_per_atom": 46, "cohesive_energy_eV_per_atom": 3.44, "band_gap_eV": 0.0, "states_at_fermi_level_per_eV_per_atom": 0.43, "unenhanced_sommerfeld_coefficient_mJ_per_K2_per_mol_of_atoms": 1.02, "density_g_per_cm3": 7.88, "volume_Å3_per_atom": 12.52, "magnetic_order": "ferromagnetic", "kind_of_order_is_decided_in_this_method": true, "net_moment_μB_per_formula_unit": 13.38, "dimensions_of_bonding": 3, "is_polar": true, "nearest_neighbours_Å": {"Fe–Fe": 2.5, "Fe–Zn": 2.56}, "neighbours": {"Fe1": "8 Fe at 2.50 to 2.90 Å and 4 Zn at 2.58 Å", "Fe2": "6 Fe (4 at 2.53, 1 at 2.63 and 1 at 2.90 Å) and 6 Zn (4 at 2.59 and 2 at 2.73 Å)", "Fe3": "6 Fe (4 at 2.52 and 2 at 2.73 Å) and 6 Zn (4 at 2.59, 1 at 2.68 and 1 at 2.85 Å) [cuboctahedron]", "Fe4": "8 Fe at 2.50 to 2.76 Å and 4 Zn (2 at 2.56, 1 at 2.73 and 1 at 2.80 Å) [cuboctahedron]", "Zn1": "8 Fe at 2.56 to 2.85 Å and 4 Zn at 2.59 Å [cuboctahedron]", "Zn2": "8 Fe at 2.58 to 2.80 Å and 4 Zn (2 at 2.59, 1 at 2.69 and 1 at 2.76 Å) [cuboctahedron]"}, "lowest_mixture_of_other_formulas": [{"formula": "Fe4Zn9", "space_group": "I-43m", "share_of_atoms": 0.542, "formation_energy_eV_per_atom": -0.031, "structure_is_from": "the Materials Project"}, {"formula": "Fe", "share_of_atoms": 0.458}], "energy_above_that_mixture_meV_per_atom": 46}, "structure": {"cell": {"a": 3.322, "b": 5.454, "c": 5.528}, "sites": [["Fe", "1a", 0, 0, 0.0031], ["Fe", "1a", 0, 0, 0.4792], ["Fe", "1b", 0, 0.5, 0], ["Fe", "2h", 0.5, 0.2468, 0.2361], ["Zn", "1b", 0, 0.5, 0.484], ["Zn", "2h", 0.5, 0.2466, 0.7424]], "relaxed_in": "r²SCAN", "before_relaxation": {"source": "a calculated one from the Alexandria database", "space_group": "Pmm2", "cell": {"a": 2.907, "b": 6.051, "c": 5.677}, "sites": [["Fe", "1a", 0, 0, 0], ["Fe", "1a", 0, 0, 0.4795], ["Fe", "1b", 0, 0.5, 0.0113], ["Fe", "2h", 0.5, 0.2367, 0.2315], ["Zn", "1b", 0, 0.5, 0.4735], ["Zn", "2h", 0.5, 0.2495, 0.7463]]}}, "notes_on_the_results": {"notes": ["The crystal's relaxation moved far from the starting structure.", "Another structure of this formula, one from Alexandria in space group Cmmm, lies 25 meV per atom below the crystal. That structure has a formation energy of 0.004 eV per atom and 12.4 Å³ per atom, and is listed with 8 atoms in its primitive cell. On its own mesh of k-points, that structure's gap is zero in r²SCAN."]}, "run_times": {"relaxation_and_ground_state": ["The learned potential PET-OMat, first guess at the structure, which DFT may not use (8 atoms): 9 s on 4 vCPUs (Intel Xeon).", "r²SCAN single point, 16 runs (8 atoms): from 18 s (320 k-points, light settings) to 71 s (320 k-points, spin-polarised, light settings) on 4 vCPUs (Intel Xeon), summing to 10 min.", "r²SCAN single point, 29 runs (spin-polarised): from 6 s (16 atoms, 160 k-points, light settings) to 74 s (16 atoms, 462 k-points) on 16 vCPUs, summing to 8.4 min.", "r²SCAN relaxation, 7 runs (spin-polarised): from 18 s (8 atoms, 400 k-points, 2 steps) to 51 s (16 atoms, 200 k-points, 11 steps) on 16 vCPUs, summing to 3.6 min.", "r²SCAN single point, 3 runs (8 atoms, spin-polarised, light settings): from 97 s (288 k-points) to 1.9 min (320 k-points) on 4 vCPUs (Intel Xeon), summing to 5.2 min.", "r²SCAN single point (16 atoms, 160 k-points, spin-polarised, light settings): 36 s on 16 vCPUs (AMD EPYC).", "r²SCAN single point with band energies (8 atoms, 924 k-points, bands at 360 k-points, spin-polarised): 60 s on 16 vCPUs (Intel Xeon).", "Together these used 4.7 vCPU-hours."]}}